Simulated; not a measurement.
{"material": "an amorphous solid of 50.0% Se, 50.0% Te by atoms", "nominal_atomic_percent": {"Se": 50.0, "Te": 50.0}, "how_its_cells_were_made": "A learned potential (a NEP) cooled 6 melts of about 100 atoms (starting temperature 1200 K) at 0.7 K/ps, under 0.3 GPa, and another, PET-MAD, annealed them. VASP, in r²SCAN+rVV10 without spin, then relaxed each glass's atoms and volume at 0 K. The melts were cooled under a load, which was chosen to bring six trial glasses near their measured densities. So fast a quench leaves more disorder than a real glass has, and the composition may really crystallise or unmix.", "cell": "Number 6 of 6. One cell's values scatter about the glass's.", "atoms_in_the_cell": {"Se": 50, "Te": 50}, "structure": {"method": "A learned potential's quench, last relaxed in r²SCAN+rVV10 by our DFT code.", "cubic_cell_side_angstrom": 14.87, "positions_angstrom": {"Se": [[12.74, 6.52, 6.47], [5.5, 14.57, 10.8], [6.42, 4.68, 8.63], [0.37, 0.14, 2.42], [3.0, 1.14, 8.86], [2.91, 7.85, 11.64], [12.55, 10.24, 12.62], [1.59, 5.25, 6.88], [13.68, 10.15, 5.16], [7.54, 0.93, 6.91], [10.7, 10.91, 11.25], [3.06, 7.54, 5.12], [13.61, 6.85, 11.84], [6.62, 1.07, 0.91], [11.86, 0.05, 8.33], [0.16, 9.15, 14.06], [9.47, 11.17, 0.12], [11.21, 1.29, 12.09], [9.12, 4.05, 6.4], [5.46, 11.81, 13.76], [1.01, 9.01, 10.87], [12.1, 7.22, 2.87], [0.61, 1.46, 12.33], [2.2, 4.3, 10.28], [1.39, 13.94, 14.32], [9.22, 9.4, 1.7], [3.66, 9.17, 6.75], [9.04, 6.39, 7.59], [6.0, 2.61, 9.69], [2.15, 3.4, 5.46], [4.52, 1.14, 14.59], [12.9, 1.15, 14.62], [2.22, 12.02, 0.58], [12.55, 12.65, 0.88], [6.41, 6.87, 2.23], [9.23, 4.91, 13.12], [7.55, 13.78, 0.7], [12.61, 11.66, 9.05], [0.37, 10.58, 1.03], [2.54, 0.7, 3.19], [0.3, 12.33, 10.82], [5.86, 3.14, 4.13], [9.98, 12.35, 3.54], [11.44, 4.79, 9.68], [4.47, 10.77, 10.02], [11.6, 3.69, 2.8], [5.03, 13.36, 5.41], [7.06, 13.5, 6.72], [5.85, 10.32, 2.9], [8.5, 3.48, 1.34]], "Te": [[13.64, 1.03, 10.52], [13.69, 0.87, 4.4], [1.26, 3.97, 12.72], [3.32, 2.5, 1.5], [4.81, 6.26, 9.81], [0.65, 8.44, 8.43], [0.29, 3.47, 0.82], [8.69, 5.67, 2.45], [7.53, 2.36, 11.72], [2.08, 7.0, 14.31], [5.97, 8.32, 7.26], [11.07, 14.77, 0.98], [3.55, 10.93, 12.39], [7.67, 10.17, 5.99], [7.1, 12.72, 11.56], [0.66, 0.64, 8.08], [12.29, 3.87, 0.28], [8.93, 13.1, 9.27], [6.68, 7.73, 11.31], [3.99, 9.11, 1.55], [14.35, 12.33, 4.02], [3.82, 13.25, 9.12], [1.01, 5.93, 1.94], [6.26, 7.23, 14.42], [12.99, 7.13, 9.05], [13.06, 4.41, 11.63], [7.13, 5.1, 5.09], [9.4, 1.41, 5.19], [0.18, 4.11, 8.74], [10.51, 7.66, 5.99], [11.44, 9.83, 3.22], [10.84, 13.35, 5.69], [8.76, 10.32, 8.56], [5.36, 12.82, 2.95], [12.4, 7.0, 0.4], [9.25, 14.21, 13.61], [4.36, 2.33, 6.12], [0.89, 12.57, 7.88], [4.44, 5.21, 13.93], [13.75, 3.63, 4.15], [8.68, 10.16, 12.77], [1.85, 8.91, 3.32], [11.49, 10.81, 7.04], [9.1, 6.19, 10.88], [9.61, 1.36, 10.09], [9.56, 7.01, 14.63], [2.27, 13.6, 11.74], [1.93, 12.53, 5.25], [13.46, 12.53, 13.29], [11.71, 2.03, 6.78]]}}, "density": {"method": "The volume that VASP's r²SCAN+rVV10 gave after the learned potential's quench.", "known_error": "It was about 4% under the measured density in 32 chalcogenide glasses and films.", "g_per_cm3": 5.22}, "thermal_conductivity": {"method": "Calculated by the harmonic theory of Allen and Feldman, in r²SCAN+rVV10 without spin, by our plane-wave PAW DFT code. That relaxed the cell's atoms again at its volume, to 0.003 eV/Å, and found its force constants by perturbation theory, at 300 eV and Γ. They were interpolated to 4×4×4 wavevectors. The long-ranged forces of the Born charges are left out in this cell, where the filled and empty levels at that k-point, which may be a defect's, lie within 0.5 eV, and the levels there are smeared by 0.05 eV. A mode's diffusivity sums its couplings to the others by the heat flux, and we gave that sum's delta function a Gaussian's standard deviation of 0.29 meV, which is four spacings of the lower half of the modes. The modes have Bose–Einstein statistics, and the structure is frozen at every temperature. Anharmonicity, the long free paths of sound waves, any electrons' heat and a film's interfaces are left out.", "known_error": "It usually reads low, and it failed its check on changes. For about 35 chalcogenide glasses and films at room temperature, it gave a median of about 0.75 of the measured value, and 0.6 to 1.15 for eight in ten. Most bulk selenides read about 0.7, as did Ge₂Sb₂Te₅, the best-measured film, while one laboratory's films and two Te-rich glasses mostly read high. It followed the changes among bulk Ge–Ga–Se glasses, but among like tellurides it did worse than assuming none. Other temperatures are unchecked, and many such glasses soften or crystallise below 600 K.", "at_300_k_w_per_m_k": 0.159, "along_x_y_and_z_at_300_k_w_per_m_k": [0.174, 0.154, 0.148], "by_temperature_w_per_m_k": {"100 K": 0.15, "150 K": 0.155, "200 K": 0.157, "250 K": 0.158, "300 K": 0.159, "400 K": 0.159, "500 K": 0.159, "600 K": 0.16}}, "run_times": ["r²SCAN+rVV10 relaxation, perturbation theory and Allen–Feldman sums in our DFT code (100 atoms): 3,458 s on 16 vCPUs (AMD EPYC)."]}